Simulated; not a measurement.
{"formula": "PtS", "space_group": "P4_2/m", "property": "point defect", "of": {"defect": "interstitial S"}, "method": {"name": "r²SCAN supercell at one k-point, searched from several starting structures in PBEsol, corrected for its size, and set against HSE06's band edges", "program": "VASP 6.6.1, with our DFT code for the band edges and the permittivity, and pydefect 0.10.1 for the correction", "known_error": "This sort of defect wasn't checked systematically, but donors' levels deeper than 0.1 eV were 0.4 eV from measured ones on average, and anion vacancies' 0.6 eV; formation energies were 0.5 eV off for Schottky and Frenkel pairs, nearly all in halides, and a like calculation of neutral oxygen vacancies was 0.8 eV off."}, "notes": ["Charges from +4 to −2 were calculated, in a supercell of 64 atoms whose images lie 11.3 Å apart. There, at one mean-value k-point, away from Γ, VASP relaxed 32 defect structures with PBEsol, and then, with r²SCAN, the best at each charge that the defect held. A relaxation stops, often at its first step in the second functional, once it is predicted to gain under 4 meV more in the first or 8 meV in the second, and that gain is counted. One that runs out of steps may have up to 50 meV left. The size correction (after Kumagai and Oba) uses a static permittivity of 15.3 to 15.9 by axis, from our DFT code's perturbation theory with r²SCAN. That functional gives this crystal a direct gap of only 0.54 eV, so the permittivity is a rough one, from a coarse k-mesh that avoids the points of high symmetry.", "The remaining notes are on the crystal's structure and ground state.", "A real form can lie above another if it is made at high pressure or temperature. DFT can also misrank two forms, as r²SCAN puts rutile above anatase, and hcp Co above bcc."], "caution": "Some of these results are doubtful; see the notes after them.", "structure": {"cell": {"a": 6.45, "c": 6.616}, "sites": [["Pt", "2c", 0, 0.5, 0], ["Pt", "2e", 0, 0, 0.25], ["Pt", "4j", 0.4709, 0.2556, 0], ["S", "8k", 0.1937, 0.3072, 0.2269]], "relaxed_in": "r²SCAN", "starting_structure": "a calculated one from the Materials Project"}, "values": {"host_band_gap_eV": 1.25, "stable_charges": [3, 2, 1, 0], "transition_levels": [{"charges": "+3/+2", "above_valence_band_eV": 0.21, "below_conduction_band_eV": 1.04}, {"charges": "+2/+1", "above_valence_band_eV": 0.22, "below_conduction_band_eV": 1.03}, {"charges": "+1/0", "above_valence_band_eV": 0.85, "below_conduction_band_eV": 0.4}], "formation_energy_with_fermi_level_at_valence_band_top_eV": {"+3": 2.79, "+2": 3.0, "+1": 3.22, "0": 4.07}, "formation_energy_with_fermi_level_in_mid_gap_eV": 3.85, "growth_for_these_energies": {"favours_the_defect": "most", "chemical_potentials_from_elements_at_0_K_eV": {"S": -0.33}, "in_equilibrium_with": ["solid PtS₂ from the Materials Project"]}, "opposite_growth": {"chemical_potentials_from_elements_at_0_K_eV": {"S": -1.02}, "in_equilibrium_with": ["elemental Pt"], "adds_to_formation_energy_eV": 0.69}, "unpaired_electrons": {"+3": 1, "+2": 0, "+1": 1, "0": 0}, "capture_of_a_carrier": {"charge_before": 0, "captures": "hole", "zero_phonon_line_eV": 0.85, "relaxation_energy_eV": 0.08, "mean_phonon_energy_meV": null, "huang_rhys_factor": null, "classical_barrier_to_nonradiative_capture_eV": null, "emission_peak_if_radiative_eV": 0.77, "emission_width_at_300_K_eV": 0.15}}, "ground_state": {"method": "r²SCAN", "program": "our DFT code", "energy_above_hull_meV_per_atom": 36, "magnetic_order": "none"}, "notes_on_the_results": {"notes": ["Aligned by the mean electrostatic potential, HSE06's valence-band top lies 0.56 eV below r²SCAN's, and its conduction-band bottom 0.30 eV above r²SCAN's, whose gap is 0.39 eV with the supercell's settings. These values leave out spin–orbit coupling, which narrows the ground state's gap by 0.07 eV. Unless it is said below, a deep level stays put while those edges move, so its depth changes by that edge's shift.", "At a charge of 0, it has 1 S at 1.99 Å and 1 Pt at 2.14 Å. At a charge of +1, with one unpaired electron and 62% of the atoms' spin on one Pt and one S, it has 1 S at 2.03 Å and 1 Pt at 2.13 Å. At a charge of +2, it has 3 Pt at 2.22 to 2.61 Å and 2 S at 2.60 Å. At a charge of +3, with one unpaired electron and 51% of the atoms' spin on one Pt and one S, it has 2 S at 2.11 to 2.37 Å and 1 Pt at 2.13 Å, and one Pt atom has moved 1.4 Å away from it.", "From its element at 0 K, whatever else that would form, it costs 0.33 eV less.", "At a charge of 0 the defect can capture a hole from the valence-band top, which frees 0.85 eV. The atoms then move, by 1.7 amu^½ Å in mass-weighted distance, and give 0.08 eV to phonons, so the emission peaks at 0.77 eV. They relax too little within the cell for the phonons' energy to be told from noise, but by a classical estimate the band is 0.15 eV wide at half its height at 300 K. As it came, that energy is 29 meV, for a Huang–Rhys factor of 2.8, which is only for information. The two states' parabolas cross 1.8 eV up, which is the classical barrier to capture without light. Any error in HSE06's gap passes into these energies. With so little relaxation the barrier can't be told from noise either. In our tests in GaN, this method's emission peaks were 0.15 to 0.9 eV too low.", "That near the valence-band top, and at so high a charge, (+3/+2) and (+2/+1) may not lie in the gap at all, given the error of the correction for the cell's size.", "These numbers aren't settled, and are only for information. With the Fermi level at the valence-band top, the formation energy came out at 2.79 eV at a charge of +4.", "With the Fermi level at the valence-band top, the formation energy is 6.68 eV at a charge of −1 and 8.46 eV at −2. By these runs those charges are never stable, and in a larger cell the defect may not keep them.", "The level (+3/+2) lies inside r²SCAN's own valence band, and would leave the gap if it moved with that edge to HSE06's. The level (+2/+1) lies inside r²SCAN's own valence band, and would leave the gap if it moved with that edge to HSE06's. The charge +2 is stable by only 0.01 eV, which is within this method's error, so it may not be stable at all. Each charge's spin was chosen in PBEsol, at a k-point that splits degenerate levels, so a higher one may be the true one. Only its likeliest places were calculated, so a lower one may have been missed. Only the nearest neighbours are listed, so longer bonds may be left out.", "The remaining notes are on the crystal's structure and ground state.", "The crystal lies 36 meV per atom above another structure of this formula, a measured one (COD 1011334) in space group P4_2/mmc.", "In r²SCAN, a gap as narrow as this crystal's is often half the real one, or less."]}, "run_times": {"this_property": ["Our DFT code, r²SCAN single point (16 atoms, 36 k-points): 6 s on 4 vCPUs (AMD EPYC).", "Our DFT code, HSE06 single point with band energies (16 atoms, 54 k-points, bands at 5 k-points): 1.7 min on 16 vCPUs (AMD EPYC).", "Our DFT code, r²SCAN single point with band energies (16 atoms, 5×5×5 k-mesh, bands at 4 k-points): 14 s on 4 vCPUs (AMD EPYC).", "Our DFT code, r²SCAN DFPT permittivity and Born charges with their ground state (16 atoms, 32 k-points): 2.5 min on 16 vCPUs (AMD EPYC).", "Our DFT code, r²SCAN DFPT Γ-point phonons with their ground state (16 atoms, 32 k-points): 10 min on 16 vCPUs (AMD EPYC).", "pydefect, finite-size charge corrections, 33 runs: 1 to 3 s each on 4 vCPUs (AMD EPYC), summing to 74 s.", "Its runs, timed or not, include those on the perfect crystal, and any on an element, but not those behind its hull of competing phases."]}}